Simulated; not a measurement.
{"formula": "Ag3SBr", "space_group": "Cmcm", "property": "lattice thermal conductivity", "of": {"temperature_K": 300}, "method": {"name": "harmonic phonons by finite displacements in r²SCAN", "program": "Our DFT code for the forces and phonopy 4.13 for the interpolation, with our own scripts for the force constants and sums", "known_error": "In our tests of r²SCAN, 11 of 136 crystals with a measured structure had an imaginary mode, and in 7 crystals whose lowest mode was at 20i to 73i cm⁻¹, VASP's lay within 9 cm⁻¹ of it."}, "notes": ["The remaining notes are on the crystal's structure and ground state.", "r²SCAN puts Cu's and Ag's filled d levels too high, so such a compound's gap is typically 0.6 to 1.1 eV too narrow, and can close."], "caution": "The crystal's structure or ground state is in some doubt; see the notes after the results.", "structure": {"cell": {"a": 9.629, "b": 9.574, "c": 9.78}, "sites": [["Ag", "8e", 0.1718, 0, 0], ["Ag", "8f", 0, 0.2945, -0.048], ["Ag", "8g", 0.2201, 0.2828, 0.25], ["S", "8d", 0.25, 0.25, 0], ["Br", "4c", 0, 0.4925, 0.25], ["Br", "4c", 0, 1.0099, 0.25]], "relaxed_in": "r²SCAN", "starting_structure": "a calculated one from the Materials Project"}, "values": {"conductivity_W_per_m_K": null}, "ground_state": {"method": "r²SCAN", "program": "our DFT code", "energy_above_hull_meV_per_atom": 33, "magnetic_order": "none"}, "notes_on_the_results": {"notes": ["No conductivity was calculated, since the Boltzmann equation needs every phonon to be real.", "There are imaginary modes at 6 of the 6 wavevectors that were calculated. The lowest calculated mode is 47i cm⁻¹ at Γ. It has 87% of its kinetic energy on Ag and 12% on S, and moves the atoms mostly along a. So the crystal would distort at 0 K, unless zero-point motion prevents it. Heat can make such a structure stable, which harmonic phonons can't show.", "The remaining notes are on the crystal's structure and ground state.", "The crystal's relaxation moved far from the starting structure.", "Another structure of this formula, one from the Materials Project in space group Fmm2, lies 17 meV per atom below the crystal."]}, "run_times": {"this_property": ["Our DFT code, r²SCAN single point, 83 runs: from 20 s (20 atoms, 6×6×6 k-mesh) to 9.3 min (40 atoms, 108 k-points) on 16 vCPUs, summing to 4.8 h.", "Our DFT code, r²SCAN DFPT permittivity and Born charges with their ground state (20 atoms, 108 k-points, 256-point k-mesh for the density and further k-points of its own for the field's response): 4.6 min on 16 vCPUs (AMD EPYC).", "phonopy, phonon spectrum and thermal properties from given force constants (20 atoms): 4 s on 4 vCPUs (AMD EPYC).", "phonopy, phonon density of states from given force constants (20 atoms): 2 s on 4 vCPUs (AMD EPYC).", "Together these used 77 vCPU-hours."]}}